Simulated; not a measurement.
{"title": "BCl₃(g) → BCl₂* + Cl*, at two neighbouring top atoms (bare Si and bare Si) on otherwise H-covered Si(111)", "sort": "dissociative adsorption", "process": "epitaxy on Si from the vapour, or its doping, pretreatment or contamination", "equation": "BCl₃(g) → BCl₂* + Cl*", "surface": "H-covered Si(111): unreconstructed. Each dangling bond bears H, except at the reacting site. The site is two neighbouring top atoms (Si and Si), which are bare. What it costs to uncover a site isn't counted. In the equation, * marks a group on the surface.", "molecules": ["boron trichloride"], "series": [{"series": "dissociative adsorption, as the face changes (reaction: BCl₃(g) → BCl₂* + Cl*; crystal: Si; cover of the other sites: H)", "what_changes": "the face", "here": "(111), at two neighbouring top atoms (bare Si and bare Si)"}, {"series": "dissociative adsorption, as the reaction changes (crystal: Si; face: (111); cover of the other sites: H; at two neighbouring top atoms (bare Si and bare Si))", "what_changes": "the reaction", "here": "BCl₃(g) → BCl₂* + Cl*"}], "method": {"slab": "The slab has 8 atomic layers, and was built at the bulk's r²SCAN+rVV10 lattice constants. Its lowest two layers are held, as is the underside's ending of H. The top's reconstruction and cover were chosen, and weren't tested against others. For this record DFT relaxed all but the 27 held atoms of the slab's 88 (Si₇₂H₁₆), in a periodic cell of 11.53 by 11.53 Å at 120° (1.15 nm²) that is 27.5 Å high.", "dft": "Plane-wave PAW DFT in our DFT code, with a cutoff of 510 eV (around which the plane waves fade out), a 2×2 mesh of k-points shifted from Γ by 0.5 and 0.5 of a step, Gaussian smearing of 0.02 eV and a dipole correction. Each gas is one molecule in a box, at the same cutoff. Structures were converged on r²SCAN+rVV10's own forces, to 0.03 eV/Å unless a doubt says otherwise, by our optimiser, in which a learned potential only chooses the next point. Each energy is then a single point with a search for lower electronic states, magnetic ones included. The values in HSE06-D3(BJ), rev-vdW-DF2 and RPBE are such single points on r²SCAN+rVV10's structures, and not those methods' own minima or saddles. RPBE has no dispersion term, so can put a state that dispersion binds, as it does a large adsorbed molecule, far too high.", "search": "Paths were searched with the potential PET-MAD (PET-MAD-S 1.6, learned from r²SCAN without spin), with D3(BJ) added. From 2 choices of reacting atoms it relaxed 80 poses with the bonds half made, tried to climb from 1 of them to saddles, and drove the bonds from 10 other starts, and found 10 paths, repeats included. One of the lowest paths was then tried in DFT. A lower path, or another reaction altogether, may exist. Any barrier between the gas and the path's start wasn't searched for in DFT.", "zero_point_terms": "They are harmonic, from the vibrations of 11 atoms at and around the reacting bonds, with all the others held. Each is for r²SCAN+rVV10's own states, and needn't suit a method whose value is between others."}, "known_errors": ["This sort of step missed our check against measurements. Against 3 measured activation energies of hydrides' and HCl's sticking on Si(001) and Ge(001), with zero-point terms added and the lowest of our mechanisms for each, r²SCAN+rVV10 was off by 0.33 eV on average (98% of their mean size), and too low in each. On the same structures the error was 0.26 eV (77%) in HSE06-D3(BJ), 0.21 eV (62%) in rev-vdW-DF2, 0.19 eV (57%) in RPBE. An apparent activation energy of sticking is only a rough measure of the saddle's energy from the gas.", "In 94 random steps of this kind, a second search with two to four times the tries found a path more than 0.1 eV lower, or one with no barrier, in 6, where barriers averaged 1.0 eV. Six slower ones hadn't ended, and neither search can find a mechanism that wasn't among its routes.", "On our structures, mostly of non-metals, VASP's single points repeated 133 of r²SCAN+rVV10's barriers to 0.008 eV on average (1% of their mean size), and 159 reaction energies to 0.012 eV (1%). A finer k-mesh moved such values by under 0.01 eV on average (under 1%), and by 0.17 eV at most.", "Energies are electronic ones, extrapolated to no smearing, with no zero-point, thermal or entropy terms and no spin–orbit coupling. They hold for this slab and coverage, and the slab's size wasn't varied for this case."], "reacting_bonds": {"site_and_mechanism": "BCl₂ goes to a surface Si atom and Cl to the other", "bonds_to_form": ["B89–Si5", "Cl90–Si1"], "bonds_to_break": ["B89–Cl90"]}, "outcome": "No barrier was found along this path. DFT followed it downhill to the reacted state. It starts 0.29 eV below the reactants apart, with the gas's nearest atom 3.5 Å from one of the surface's.", "values": [{"quantity": "barrier from the path's start to its end", "definition": "No saddle was found, in r²SCAN+rVV10. The other methods didn't test that.", "eV": {"r²SCAN+rVV10": 0.0}}, {"quantity": "reaction energy", "definition": "The energy of the path's end less that of the reactants apart. It's negative where the step releases energy. The product is the minimum in which this path ends, and may not be the lowest.", "eV": {"r²SCAN+rVV10": -2.6, "HSE06-D3(BJ)": -2.74, "rev-vdW-DF2": -2.63, "RPBE": -1.81}, "agreement": "The slab's 3 methods with dispersion agree on the sign, and span 0.14 eV, or 5% of r²SCAN+rVV10's value. RPBE, without dispersion, has the same sign as r²SCAN+rVV10.", "zero_point_term_to_add_eV": {"r²SCAN+rVV10": 0.03}}], "states": {"about": "All of these are r²SCAN+rVV10's, unless a key names another method. An atom's number is its place in the cell, and a bonded neighbour is any atom within about 1.3 times the sum of the covalent radii, which at a saddle can be a mere contact. Energies count from the surface before the step, with any arriving gas far away. Bader's charges are left out where their basins were doubtful, and on a slab with covalent bonds between like atoms, where their signs can mislead. Löwdin's are on another scale, and are too positive by the electrons that their orbitals miss, as their mean shows. Atoms' moments are Hirshfeld's. A slab's gap and edges are those of the whole thin slab at its k-points, surface states and underside included, so they aren't the material's own. Those points omit Γ, so they can overstate even the slab's gap, and serve only to compare states. Where a molecule has no bound empty level, its LUMO is a state of its box. The dipole is the whole cell's, and is positive where its positive end is on top.", "in_order": [{"state": "the surface before the step", "is": "a minimum", "bonded_neighbours_Å": {"Si1": "Si10 2.33, Si14 2.33, Si13 2.33", "Si5": "Si18 2.33, Si14 2.33, Si17 2.33"}, "loewdin_charges_e": {"Si1": 0.03, "Si5": 0.03, "mean of all atoms": 0.04}, "moments_muB": {"cell": 0.0, "Si1": 0.58, "Si5": -0.58}, "gap_eV": {"r²SCAN+rVV10": 1.05, "HSE06-D3(BJ)": 1.42}, "band_edges_from_the_vacuum_eV": {"r²SCAN+rVV10": {"highest_filled": -5.02, "lowest_empty": -3.98}, "HSE06-D3(BJ)": {"highest_filled": -5.24, "lowest_empty": -3.82}}, "dipole_e_Å": -0.02}, {"state": "the arriving gas", "is": "a molecule of BCl₃", "lengths_Å": {"B89–Cl90": 1.74}, "bonded_neighbours_Å": {"B89": "Cl90 1.74, Cl91 1.74, Cl92 1.74", "Cl90": "B89 1.74"}, "loewdin_charges_e": {"B89": 0.2, "Cl90": 0.01, "mean of all atoms": 0.06}, "homo_lumo_gap_eV": {"r²SCAN+rVV10": 5.6, "HSE06-D3(BJ)": 6.52}}, {"state": "the path's start", "is": "no minimum, but the point from which DFT's free relaxation began, as the potential's search placed it", "energy_eV": -0.29, "lengths_Å": {"B89–Si5": 3.95, "Cl90–Si1": 3.96, "B89–Cl90": 1.74}}, {"state": "the path's end", "is": "a minimum", "energy_eV": -2.6, "lengths_Å": {"B89–Si5": 2.02, "Cl90–Si1": 2.09, "B89–Cl90": 3.77}, "bonded_neighbours_Å": {"Si1": "Cl90 2.09, Si14 2.34, Si13 2.35, Si10 2.35", "Si5": "B89 2.02, Si17 2.35, Si14 2.36, Si18 2.36", "B89": "Cl91 1.75, Cl92 1.75, Si5 2.02", "Cl90": "Si1 2.09"}, "loewdin_charges_e": {"Si1": 0.38, "Si5": 0.14, "B89": -0.01, "Cl90": -0.25, "mean of all atoms": 0.04}, "gap_eV": {"r²SCAN+rVV10": 1.26, "HSE06-D3(BJ)": 1.68}, "dipole_e_Å": -0.19}]}, "structures": {"about": "Positions in Å of the reacting groups and the atoms that hold them, with the vacuum along +z. The slab is periodic in its plane, so two bonded atoms may be printed a cell apart. The minima and saddles are r²SCAN+rVV10's.", "the path's start": "Si1 0.00 2.21 17.60; Si5 1.93 5.55 17.61; Si10 0.00 -0.01 16.91; Si13 -1.92 3.33 16.92; Si14 1.93 3.32 16.94; Si17 0.00 6.66 16.92; Si18 3.85 6.66 16.91; B89 1.59 5.12 21.52; Cl90 0.40 3.91 21.15; Cl91 1.12 6.78 21.71; Cl92 3.26 4.66 21.73", "the path's end": "Si1 0.01 2.23 17.62; Si5 1.91 5.55 17.70; Si10 0.00 -0.01 16.91; Si13 -1.93 3.33 16.89; Si14 1.94 3.33 16.90; Si17 -0.01 6.66 16.92; Si18 3.85 6.65 16.92; B89 1.95 5.51 19.72; Cl90 0.03 2.27 19.71; Cl91 0.70 6.27 20.67; Cl92 3.28 4.75 20.56"}, "run_times": ["relaxations with the learned potential PET-MAD and D3(BJ) (88 atoms): 55 s on 8 vCPUs (AMD EPYC).", "r²SCAN+rVV10 relaxation in our DFT code, with the learned potential PET-MAD choosing the steps, 5 runs (88 atoms): 64 to 152 s each on 16 vCPUs (AMD EPYC, Intel Xeon).", "r²SCAN+rVV10 single point in our DFT code, with a search for lower electronic states, 7 runs (88 to 92 atoms): 84 to 265 s each on 16 vCPUs (AMD EPYC, AMD EPYC 9755).", "search for the step's paths with the learned potential PET-MAD and D3(BJ) (92 atoms): 269 s on 16 vCPUs (AMD EPYC).", "r²SCAN+rVV10 relaxation of a molecule in our DFT code, with the learned potential PET-MAD choosing the steps (4 atoms): 14 s on 8 vCPUs (AMD EPYC).", "r²SCAN+rVV10 single point of a molecule in our DFT code, with a search for lower electronic states (4 atoms): 15 s on 8 vCPUs (AMD EPYC).", "r²SCAN+rVV10 search for saddles and their ends in our DFT code, with the learned potential PET-MAD choosing the steps (92 atoms): 380 s on 16 vCPUs (AMD EPYC).", "rev-vdW-DF2 single point of a molecule in our DFT code, with a search for lower electronic states (4 atoms): 17 s on 8 vCPUs (AMD EPYC).", "RPBE single point of a molecule in our DFT code, with a search for lower electronic states (4 atoms): 9 s on 8 vCPUs (AMD EPYC).", "HSE06-D3(BJ) single point of a molecule in our DFT code, with a search for lower electronic states (4 atoms): 21 s on 8 vCPUs (AMD EPYC).", "rev-vdW-DF2 single point in our DFT code, with a search for lower electronic states, 2 runs (88 to 92 atoms): 74 to 116 s each on 16 vCPUs (AMD EPYC, Intel Xeon).", "RPBE single point in our DFT code, with a search for lower electronic states, 2 runs (88 to 92 atoms): 74 to 75 s each on 16 vCPUs (AMD EPYC, Intel Xeon).", "HSE06-D3(BJ) single point in our DFT code, with a search for lower electronic states (88 atoms): 14 s on one H200.", "HSE06-D3(BJ) single point in our DFT code, with a search for lower electronic states (92 atoms): 15 s on one H100.", "r²SCAN+rVV10 force constants by finite differences in our DFT code, 2 runs (88 to 92 atoms): 694 to 1,102 s each on 16 vCPUs (AMD EPYC, Intel Xeon).", "r²SCAN+rVV10 force constants by finite differences in our DFT code (4 atoms): 60 s on 8 vCPUs (AMD EPYC)."]}